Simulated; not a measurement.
{"reaction": "GaH2F → GaHF + H", "what": "Loss of H from fluorodihydridogallium as a radical, in the gas", "about": "Each species is calculated as one uncharged molecule in vacuum, in its lowest form found, whatever its form in a real solid, liquid or vapour. Molecules are chosen to fill series, and some have never been made.", "series": ["Loss of H from MH2F as a radical, in the gas", "Loss of X from GaFX2 as a radical, in the gas", "Loss of H from GaH2Z as a radical, in the gas", "Loss of H from GaHₙF₃₋ₙ as a radical, in the gas"], "method": {"program": "The DFT code, in Gaussian basis sets, with all electrons and scalar relativity (X2C).", "structures": "Shapes, conformers and spins were searched with the learned potential OrbMol-v2. The lowest few of each spin were then relaxed in PBE0-D3(BJ), which also gave the harmonic vibrations. That used x2c-TZVPPall on C and H, and the energies' basis on other atoms.", "energies": "Single points on those structures, each with a search for lower electronic states, in x2c-TZVPPall (quadruple zeta from K on) with added diffuse functions, and with no counterpoise correction. Open shells are unrestricted, and so is a singlet where that lowers it. Each species has the spin that is lowest in ωB97M-V, which is the main method. ωB97M(2) is a double hybrid.", "CCSD(T)": "On restricted Hartree–Fock orbitals, in x2c-TZVPPall, plus MP2's change on going to x2c-QZVPPall with added diffuse functions. Hf to Hg instead have cc-pwCVTZ-PP and cc-pwCVQZ-PP, with core potentials. The valence is correlated, with any shells just under it, and the rest is frozen. It isn't extrapolated to a complete basis.", "thermal_terms": "An ideal gas at 1 bar, of rigid rotors with PBE0-D3(BJ)'s unscaled harmonic vibrations. The entropy of modes under about 100 cm⁻¹ is damped by Grimme's formula. Only one conformer counts, so entropies and free energies of floppy molecules are rough. All the methods share these terms, and the spin–orbit shift.", "charges_and_bond_orders": "Intrinsic charges and spin populations come from the DFT code's own form of intrinsic atomic orbitals, and bond orders are Wiberg–Mayer indices in similar orbitals.", "spin_orbit_coupling": "Only degenerate radicals' first-order lowering is counted, from their PBE0 orbitals, or for a free atom from the DFT code's built-in PBE atom."}, "check_against_measurements": "This reaction counts as unchecked, as the check had too few cases like it. On 36 measured main-group bond enthalpies (nearly all to H, halogens or alkyls, and none of them to Ga or In), ωB97M-V is off by a mean of 10 kJ/mol (3.1%), and passes the marks that were set beforehand.", "check_of_the_search": "Of 139 random reactions that were searched again, with 2.5 times the effort and other random starts, 0 of 263 species and 2 of 32 saddles came out over 4 kJ/mol lower. The largest fall in a barrier was 41 kJ/mol (13%). The reaction enthalpies moved by a mean of 0.1 kJ/mol (0.04%). That leaves out 1 whose repeat hadn't ended.", "products_less_reactants": {"enthalpy_at_298_K_kJ_per_mol": {"ωB97M-V": 328.6, "PBE0-D3(BJ)": 315.5, "r²SCAN-D4": 317.7, "ωB97M(2)": 330.3, "CCSD(T)": 335.6}, "agreement": "The 5 values agree on its sign. They span 20 kJ/mol, or 6% of ωB97M-V's.", "its_parts_kJ_per_mol": {"ωB97M-V electronic energy": 345.6, "spin–orbit shift": 0.0, "PBE0-D3(BJ) zero-point energy": -22.6, "heating to 298 K": 5.6}, "PBE0-D3(BJ)_entropy_at_298_K_J_per_mol_K": 121, "ωB97M-V_Gibbs_energy_at_1_bar_kJ_per_mol": {"298 K": 293, "500 K": 268, "700 K": 242}, "D3(BJ)_dispersion's_part_of_PBE0's_value_kJ_per_mol": 0.7}, "the_broken_bond_in_PBE0-D3(BJ)": {"ligand": "H", "distances_Å": {"Ga–H": 1.54}, "bond_order": 0.92, "relaxed_force_constant_N_per_m": 242, "ligand's_intrinsic_charge_e": -0.16, "ligand's_Bader_charge_e": -0.35, "electronic_energy_to_part_the_unrelaxed_fragments_kJ_per_mol": 334, "their_relaxation_afterwards_kJ_per_mol": {"the rest": -2, "the ligand": 0}}, "ceilings_on_the_rate": {"method": "A rough ceiling, as no path was searched: the equilibrium constant, times the rate at which the two products would rejoin if every collision of hard spheres 5 Å across did so, and at most kT/h. A barrier to rejoining, a change of spin or the need to line up makes the real rate lower, perhaps by powers of ten. It's the forward rate alone, in the high-pressure limit, so a small molecule at a reactor's pressure can be far slower, and a surface far faster. The rates aren't checked against measurements, and an error of 10 kJ/mol changes one 8-fold at 300 °C. The methods share their entropies, whose error can be tenfold too, and isn't in the spread.", "200 °C": {"log10_of_the_rate_per_s": {"ωB97M-V": -19.3, "PBE0-D3(BJ)": -17.9, "r²SCAN-D4": -18.1, "ωB97M(2)": -19.5, "CCSD(T)": -20.1}, "spread_across_methods_in_powers_of_ten": 2.2, "in_ωB97M-V": {"set_by": "the products' parting", "ΔH_kJ_per_mol": 331, "log10_of_the_prefactor_of_exp(−ΔH/RT)_per_s": 17.2}}, "300 °C": {"log10_of_the_rate_per_s": {"ωB97M-V": -13.0, "PBE0-D3(BJ)": -11.8, "r²SCAN-D4": -12.0, "ωB97M(2)": -13.2, "CCSD(T)": -13.6}, "spread_across_methods_in_powers_of_ten": 1.8, "in_ωB97M-V": {"set_by": "the products' parting", "ΔH_kJ_per_mol": 331, "log10_of_the_prefactor_of_exp(−ΔH/RT)_per_s": 17.2}}, "400 °C": {"log10_of_the_rate_per_s": {"ωB97M-V": -8.5, "PBE0-D3(BJ)": -7.5, "r²SCAN-D4": -7.7, "ωB97M(2)": -8.7, "CCSD(T)": -9.1}, "spread_across_methods_in_powers_of_ten": 1.6, "in_ωB97M-V": {"set_by": "the products' parting", "ΔH_kJ_per_mol": 332, "log10_of_the_prefactor_of_exp(−ΔH/RT)_per_s": 17.2}}}, "species": [{"species": "GaH2F", "name": "fluorodihydridogallium", "formula": "H2FGa", "spin": "singlet", "starts_relaxed": {"by the learned potential": 16, "by DFT, until clearly higher": 3}, "in_PBE0-D3(BJ)": {"bonds_to_the_centre": [{"ligand": "H", "count": 2, "distances_Å": {"Ga–H": 1.54}, "bond_order": 0.92, "relaxed_force_constant_N_per_m": 242, "ligand's_intrinsic_charge_e": -0.16}, {"ligand": "F", "count": 1, "distances_Å": {"Ga–F": 1.752}, "bond_order": 0.7, "relaxed_force_constant_N_per_m": 393, "ligand's_intrinsic_charge_e": -0.58}], "angles_degrees": {"F–Ga–H": [113], "H–Ga–H": [133]}, "centre's_charge_e": {"intrinsic": 0.9, "Bader": 1.44}, "dipole_moment_D": 2.35, "highest_filled_level_eV": -9.0, "orbital_gap_eV": 7.35, "zero_point_energy_kJ_per_mol": 39.8, "entropy_at_298_K_J_per_mol_K": 253, "strongest_harmonic_infrared_bands_[cm⁻¹,km/mol]": [[522, 63], [641, 108], [661, 156], [737, 32], [2047, 198]], "atoms_Å": "Ga 0.000 0.000 0.000; H 1.505 -0.113 0.305; H -0.959 -0.807 -0.895; F -0.783 1.320 0.846"}}, {"species": "GaHF", "name": "fluorohydridogallium", "formula": "HFGa", "spin": "doublet", "⟨S²⟩_in_ωB97M-V": 0.755, "starts_relaxed": {"by the learned potential": 8, "by DFT, until clearly higher": 3}, "in_PBE0-D3(BJ)": {"bonds_to_the_centre": [{"ligand": "H", "count": 1, "distances_Å": {"Ga–H": 1.599}, "bond_order": 0.9, "relaxed_force_constant_N_per_m": 168, "ligand's_intrinsic_charge_e": -0.13}, {"ligand": "F", "count": 1, "distances_Å": {"Ga–F": 1.761}, "bond_order": 0.74, "relaxed_force_constant_N_per_m": 368, "ligand's_intrinsic_charge_e": -0.57}], "angles_degrees": {"F–Ga–H": [114]}, "centre's_charge_e": {"intrinsic": 0.7, "Bader": 1.04}, "centre's_intrinsic_spin_population": 0.73, "dipole_moment_D": 2.28, "highest_filled_level_eV": -6.53, "orbital_gap_eV": 3.36, "zero_point_energy_kJ_per_mol": 17.1, "entropy_at_298_K_J_per_mol_K": 259, "strongest_harmonic_infrared_bands_[cm⁻¹,km/mol]": [[519, 46], [647, 98], [1696, 120]], "atoms_Å": "Ga 0.000 0.000 0.000; H -0.310 0.871 1.305; F 1.715 -0.207 -0.341"}}, {"species": "H", "name": "hydrogen atom", "formula": "H", "smiles": "[H]", "spin": "doublet", "⟨S²⟩_in_ωB97M-V": 0.75}], "run_times": ["search over shapes, conformers and spins, with the learned potential OrbMol-v2, 2 runs (3 to 4 atoms): 13 to 19 s each on 4 vCPUs (AMD EPYC, Intel Xeon).", "PBE0-D3(BJ) relaxations and vibrations, in the DFT code, 3 runs (1 to 4 atoms): 4 to 61 s each on 4 vCPUs (AMD EPYC, Intel Xeon).", "single points in four functionals, with PBE0's charges and bond orders, in the DFT code, 3 runs (1 to 4 atoms): 7 to 24 s each on 4 vCPUs (AMD EPYC, Intel Xeon).", "CCSD(T) in a triple-zeta basis, and MP2 in a quadruple-zeta one, in the DFT code, 3 runs (1 to 4 atoms): 2 to 10 s each on 4 vCPUs (AMD EPYC).", "PBE0-D3(BJ) single points of the two unrelaxed fragments, in the DFT code (3 atoms): 4 s on 4 vCPUs (AMD EPYC)."]}